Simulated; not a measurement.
{"formula": "C10H16Br2N2O2S", "space_group": "P-1", "property": "orbital make-up of the electronic states", "method": {"name": "r²SCAN+rVV10, with Löwdin's projections of the states", "program": "our DFT code", "known_error": "In our tests on 61 crystals, our DFT code and VASP agreed within 0.05 eV on a centre and 1 point on a share nine times in ten, but another choice of orbitals often changes a share by 10 to 60% of itself, and typically moves a centre by 0.1 eV, or by 0.3 for an early metal's d and 0.7 for a metal's p."}, "notes": ["Our DFT code projects the states on free atoms' orbitals, made orthogonal by Löwdin's method, and our own script averages over energy, so counts and shares are approximate.", "A shell's centre is the mean energy of the middle 80% of its filled states, over all its element's atoms, and its marks are the means around their 10% and 90% points. Its count includes its share of the bonds, so a formally empty shell has one too.", "Energies are from the valence-band top, and states are counted down to −12 eV. A shell may have gaps between its marks, so its centre is a mean and needn't be a level. Weight in a distant band can pull a mark far out, and the centre too.", "The shares of the highest filled and the lowest empty state are means over any states that are degenerate with them. Those within 0.3 eV can differ, since a flatter band nearby can outweigh that state.", "The rest of the states lies in shells that aren't named, such as most elements' outer s, or in no orbital, as between the atoms.", "These states are calculated without spin–orbit coupling, which would split Br 4p.", "The remaining notes are on the crystal's structure and ground state.", "In a crystal of molecules, the gap in r²SCAN+rVV10 was typically 35 to 45% narrower than by G₀W₀ in our tests."], "caution": "Some of these results are doubtful; see the notes after them.", "structure": {"cell": {"a": 7.161, "b": 9.379, "c": 10.036, "alpha": 87.11, "beta": 75.67, "gamma": 82.54}, "sites": [["C", "2i", 0.0547, 0.1927, 0.1703], ["C", "2i", 0.1285, 0.8354, 0.5924], ["C", "2i", 0.147, 0.3, 0.2306], ["C", "2i", 0.1782, 0.6753, 0.5569], ["C", "2i", 0.1791, 0.5079, 0.8091], ["C", "2i", 0.2149, 0.8229, 0.114], ["C", "2i", 0.2174, 0.9444, 0.791], ["C", "2i", 0.2611, 0.692, 0.0258], ["C", "2i", 0.3623, 0.5755, 0.8086], ["C", "2i", 0.3877, 0.8413, 0.819], ["H", "2i", 0.002, 0.8777, 0.5535], ["H", "2i", 0.0762, 0.8155, 0.1873], ["H", "2i", 0.0724, 0.5225, 0.9068], ["H", "2i", 0.1335, 0.9982, 0.8841], ["H", "2i", 0.1415, 0.6571, 0.4604], ["H", "2i", 0.2165, 0.2563, 0.3122], ["H", "2i", 0.2158, 0.9262, 0.0606], ["H", "2i", 0.2464, 0.3538, 0.1503], ["H", "2i", 0.2175, 0.3929, 0.7914], ["H", "2i", 0.2506, 0.8913, 0.5384], ["H", "2i", 0.2714, 0.0266, 0.7154], ["H", "2i", 0.3313, 0.6363, 0.5462], ["H", "2i", 0.447, 0.5976, 0.7052], ["H", "2i", 0.4517, 0.4933, 0.8543], ["H", "2i", 0.4658, 0.8952, 0.8785], ["H", "2i", 0.4885, 0.812, 0.7209], ["O", "2i", 0.1031, 0.1682, 0.0462], ["O", "2i", 0.2306, 0.5732, 0.0799], ["N", "2i", 0.0889, 0.866, 0.7386], ["N", "2i", 0.331, 0.7067, 0.8885], ["S", "2i", 0.0364, 0.5613, 0.682], ["Br", "2i", 0.3057, 0.2625, 0.5386], ["Br", "2i", 0.4062, 0.8146, 0.2262]], "relaxed_in": "r²SCAN+rVV10", "starting_structure": "a measured one from the Crystallography Open Database"}, "values": {"filled_shells": {"C 2p": {"electrons_per_atom": 2.7, "centre_eV": -5.49, "lower_mark_eV": -8.5, "upper_mark_eV": -2.8}, "H 1s": {"electrons_per_atom": 0.7, "centre_eV": -5.47, "lower_mark_eV": -9.6, "upper_mark_eV": -2.8}, "O 2p": {"electrons_per_atom": 4.7, "centre_eV": -2.95, "lower_mark_eV": -6.7, "upper_mark_eV": -0.6}, "N 2p": {"electrons_per_atom": 3.4, "centre_eV": -5.05, "lower_mark_eV": -10.8, "upper_mark_eV": -0.6}, "S 3p": {"electrons_per_atom": 3.3, "centre_eV": -4.48, "lower_mark_eV": -8.4, "upper_mark_eV": -2.2}, "Br 4p": {"electrons_per_atom": 5.4, "centre_eV": -0.85, "lower_mark_eV": -3.5, "upper_mark_eV": -0.1}}, "shares_within_0.3_eV_of_the_valence_band_top_percent": {"Br 4p": 81, "C 2p": 6, "O 2p": 5, "N 2p": 4, "H 1s": 1, "S 3p": 1, "the rest": 2}, "shares_within_0.3_eV_of_the_conduction_band_bottom_percent": {"C 2p": 41, "Br 4p": 22, "O 2p": 11, "N 2p": 9, "S 3p": 3, "H 1s": 3, "the rest": 11}, "shares_of_the_highest_filled_state_percent": {"Br 4p": 73, "C 2p": 9, "N 2p": 8, "O 2p": 7, "H 1s": 1, "the rest": 2}, "shares_of_the_lowest_empty_state_percent": {"C 2p": 38, "Br 4p": 20, "O 2p": 9, "N 2p": 8, "S 3p": 7, "H 1s": 3, "the rest": 15}}, "ground_state": {"method": "r²SCAN+rVV10", "program": "our DFT code", "energy_above_hull_meV_per_atom": 224, "magnetic_order": "none"}, "notes_on_the_results": {"notes": ["What a shell has below the lowest energy that is counted, as in the 2s bands of N, O and F, is left out, so its count can be short. That limit may run through a band here, so the marks and centres of N 2p may depend on it."]}, "run_times": {"this_property": ["Our DFT code, r²SCAN+rVV10 single point with density of states (66 atoms, 36 k-points, 288-point k-mesh for the density of states): 2.6 min on 16 vCPUs (AMD EPYC)."]}}